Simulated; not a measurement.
{"material": "amorphous SiO₂/largely crystalline HfO₂ with an oxide layer of 75% Na and 25% Ga", "family": "dipole layers between amorphous silica and largely crystalline hafnia", "design": {"dopant": "Ga", "codopant": "Na", "share": 75}, "added_cations_1e14_per_cm2": {"Ga": 1.81, "Na": 5.44}, "method": "Learned potentials made this structure. NEP89 quenched the two films, and PET-MAD relaxed them, and then, with every mass set to 25 u, melted the middle of the stack at 5000 K, held it at 3200 K for 4.5 ps, cooled it to 1400 K in 9 ps and then to 100 K, and relaxed it. r²SCAN at 500 eV (PAW, Γ point, dipole correction) then relaxed it for up to 12 steps, towards 0.12 eV/Å. Atoms tagged 0 stayed where the potentials put them, and those tagged 2 moved as one body. The undoped stacks' and crystalline oxides' values were calculated beforehand in the DFT code, with the same PAW files. A threshold shift is the vacuum step of a blank, which is the same stack with a layer of HfO₂, less this stack's.", "check_against_measurements": "This method missed its check: for six elements, differences between mean shifts were 0.32 V off, where 0.25 was allowed and predicting no change gives 0.44. That supports a large change's direction, and not its size. The other quantities are unchecked. No measured shift was compared for Ga. No measured shift was compared for Na.", "limits": "There is no silicon channel, gate metal or fixed charge, and the layer was put at the interface by hand. The potentials have no explicit long-range electrostatics. PET-MAD's energies favour large dipoles more than r²SCAN's do, so it probably exaggerates differences between layers. The slab's free faces can set its gap. The melt's height is fixed by an assumed volume for each oxide, which the added thickness mostly repeats.", "note": "This is one small glass. Its step scatters from glass to glass by 0.6 to 1.2 V, depending on the layer, so only the mean of many is a prediction. A state's shares are as the DFT code divides it among the atoms, and another division would give other shares.", "zero_of_the_shifts": "The blank only adds HfO₂ to HfO₂, which should shift nothing, yet its vacuum step lies 0.26 ± 0.05 V from that of the stack with no layer, for an unknown cause. So the zero of these shifts is unsure by about that much, and those from the blank were mostly more negative than the measured ones.", "threshold_shift_of_all_cells_V": {"mean": -1.174, "standard_error": 0.081, "cells": 125, "mean_from_the_stack_with_no_layer": -0.91}, "r2SCAN": {"vacuum_step_hafnia_less_silica_eV": -1.761, "slab_gap_eV": 3.839, "highest_filled_state_shares": {"Si": 0.03, "O": 0.94, "Hf": 0.02, "Na": 0.02, "Ga": 0.0}, "lowest_empty_state_shares": {"Si": 0.0, "O": 0.4, "Hf": 0.6, "Na": 0.0, "Ga": 0.0}, "threshold_shift_V": 0.235, "largest_force_left_eV_per_angstrom": 0.043, "dopants": {"Ga": {"effective_coordination_number": 3.98, "oxygen_bond_angstrom": 1.828, "share_of_its_oxygens_on_Si": 0.75, "share_of_its_oxygens_on_Hf": 0.25}, "Na": {"effective_coordination_number": 4.31, "oxygen_bond_angstrom": 2.398, "share_of_its_oxygens_on_Si": 0.67, "share_of_its_oxygens_on_Hf": 0.48}}, "Si_O_Si_bridges": 43, "oxygens_on_one_Si": 10, "O_O_bonds": 0}, "structure_from_the_learned_potentials": {"cell_angstrom": [10.5, 10.5, 28.0], "elements": "Si Si O O Si O Si O Si Si O O O O O O Si O O Si O O Si O O O O O Si O O O O Si O O Si Si O O Si O Si Si O O Si Si O O O O O O Si O O O O O O O Si O O Si O Si Si O O Si O O O Hf Hf O Hf Hf O Hf Hf O O O O O O Hf O O O O O O O O O Hf Hf O O O Hf Hf O O O Hf O O O O Hf O Hf O O Hf Hf O Hf Hf Hf Hf O O O O O Hf O Hf O O O O O Hf O O O Hf Na Ga Na Na O Na Ga O O Na O Na O O", "tags": "10101111000111100010000110110000000110011110001110101001110001100001000111221222111212212211122122212112111212222121112212112121112222112121112211111111111111", "positions_angstrom": [[6.88, 4.892, 14.489], [3.743, 7.962, 6.135], [9.957, 4.941, 12.33], [6.683, 7.696, 8.03], [10.112, 3.365, 11.947], [1.407, 8.052, 9.33], [6.084, 9.576, 12.011], [2.678, 5.589, 9.085], [7.82, 4.75, 7.188], [2.595, 2.684, 7.464], [5.491, 1.182, 6.301], [9.989, 10.442, 12.883], [1.914, 5.632, 11.585], [6.891, 0.26, 12.744], [6.152, 9.841, 10.374], [7.615, 5.301, 8.706], [2.109, 6.927, 8.444], [10.08, 1.79, 8.3], [6.3, 6.569, 10.488], [6.416, 6.373, 8.914], [4.412, 10.348, 8.263], [3.906, 3.559, 7.783], [4.159, 0.345, 6.727], [0.38, 7.304, 12.914], [6.539, 8.08, 12.494], [9.396, 4.462, 7.024], [3.352, 1.334, 13.037], [4.128, 0.898, 10.602], [6.806, 7.455, 6.418], [1.114, 6.364, 7.312], [6.284, 1.548, 8.798], [2.072, 2.208, 8.9], [2.573, 7.153, 5.282], [4.028, 4.717, 8.904], [5.128, 5.672, 8.251], [0.154, 3.427, 10.386], [10.287, 8.028, 9.519], [6.64, 1.864, 7.232], [7.368, 5.939, 6.162], [3.495, 4.075, 13.06], [0.368, 10.186, 11.541], [6.416, 4.052, 17.302], [0.348, 6.213, 11.78], [9.496, 8.738, 6.49], [3.752, 9.564, 5.835], [1.523, 3.654, 6.791], [3.398, 0.188, 11.929], [0.575, 2.125, 9.524], [4.191, 4.342, 10.509], [0.493, 5.216, 5.095], [8.728, 2.555, 12.084], [6.892, 3.44, 6.955], [0.533, 0.998, 10.638], [9.544, 8.254, 8.051], [1.056, 6.641, 5.72], [6.786, 5.414, 12.914], [10.11, 6.626, 10.34], [9.995, 9.208, 10.574], [3.296, 7.754, 7.699], [2.926, 1.389, 6.574], [8.011, 1.134, 6.835], [0.665, 2.772, 13.051], [3.427, 5.102, 11.803], [10.473, 7.84, 5.538], [5.292, 7.533, 5.802], [9.605, 1.288, 6.806], [10.063, 10.273, 6.425], [5.274, 0.42, 9.511], [0.107, 3.94, 6.087], [7.954, 8.522, 5.948], [10.096, 2.412, 5.698], [6.023, 6.591, 12.078], [2.066, 5.97, 15.531], [8.645, 5.692, 18.384], [1.9, 4.129, 21.088], [8.619, 0.628, 22.47], [7.438, 2.152, 16.408], [4.618, 7.634, 20.895], [3.372, 0.63, 22.48], [6.033, 2.38, 21.369], [8.238, 5.291, 15.356], [1.562, 9.415, 17.19], [1.857, 2.274, 17.372], [9.87, 4.132, 20.884], [0.533, 2.31, 19.25], [9.869, 0.631, 20.888], [4.668, 2.384, 22.846], [0.387, 7.614, 17.207], [4.618, 0.634, 20.892], [0.786, 5.88, 21.37], [2.862, 7.976, 17.906], [8.552, 1.525, 14.911], [5.506, 9.439, 19.151], [9.867, 7.631, 20.885], [1.899, 7.632, 21.09], [5.788, 7.715, 17.242], [9.917, 2.383, 22.844], [7.477, 9.381, 22.894], [7.476, 5.876, 22.899], [7.066, 9.387, 17.68], [6.033, 9.38, 21.372], [6.569, 3.307, 14.673], [8.76, 2.672, 17.942], [2.226, 2.38, 22.905], [9.59, 7.597, 18.716], [9.658, 0.634, 18.698], [3.619, 2.737, 18.261], [2.227, 9.381, 22.904], [8.257, 7.849, 17.057], [3.371, 7.63, 22.482], [7.148, 0.63, 21.078], [4.618, 4.138, 20.894], [1.898, 0.63, 21.092], [0.905, 4.159, 17.404], [0.786, 2.38, 21.373], [5.907, 2.338, 19.335], [7.116, 6.068, 16.951], [5.95, 5.939, 19.251], [9.918, 9.376, 22.844], [8.622, 7.627, 22.471], [9.909, 4.139, 18.764], [7.475, 2.378, 22.893], [4.654, 0.86, 18.668], [4.556, 7.435, 18.749], [0.785, 9.38, 21.373], [1.819, 6.116, 17.383], [7.149, 4.13, 21.079], [2.933, 0.363, 17.812], [5.924, 0.746, 17.091], [1.97, 9.87, 11.835], [7.145, 7.628, 21.086], [3.371, 4.13, 22.481], [9.917, 5.878, 22.841], [8.621, 4.128, 22.469], [0.544, 5.96, 19.267], [5.843, 5.837, 15.326], [4.668, 5.881, 22.856], [0.411, 9.444, 19.116], [2.225, 5.881, 22.901], [5.052, 4.115, 18.738], [1.47, 9.405, 15.32], [8.354, 0.326, 17.165], [4.67, 9.383, 22.85], [6.031, 5.878, 21.377], [9.972, 8.534, 14.462], [2.374, 2.725, 13.651], [5.54, 2.504, 12.711], [10.498, 5.221, 14.633], [3.66, 5.569, 18.185], [2.388, 7.833, 13.899], [8.494, 1.089, 13.138], [0.472, 0.765, 17.155], [4.491, 9.577, 12.406], [3.914, 4.778, 15.229], [2.242, 2.551, 15.476], [0.396, 0.898, 14.811], [4.399, 6.368, 12.236], [8.358, 9.318, 19.185]]}, "structure_after_r2SCAN": {"cell_angstrom": [10.5, 10.5, 28.0], "elements": "Si Si O O Si O Si O Si Si O O O O O O Si O O Si O O Si O O O O O Si O O O O Si O O Si Si O O Si O Si Si O O Si Si O O O O O O Si O O O O O O O Si O O Si O Si Si O O Si O O O Hf Hf O Hf Hf O Hf Hf O O O O O O Hf O O O O O O O O O Hf Hf O O O Hf Hf O O O Hf O O O O Hf O Hf O O Hf Hf O Hf Hf Hf Hf O O O O O Hf O Hf O O O O O Hf O O O Hf Na Ga Na Na O Na Ga O O Na O Na O O", "tags": "10101111000111100010000110110000000110011110001110101001110001100001000111221222111212212211122122212112111212222121112212112121112222112121112211111111111111", "positions_angstrom": [[6.837, 5.099, 14.326], [3.743, 7.962, 6.135], [9.935, 5.027, 12.273], [6.683, 7.696, 8.03], [10.067, 3.471, 11.816], [1.414, 8.055, 9.332], [6.03, 9.684, 12.017], [2.672, 5.58, 9.068], [7.82, 4.75, 7.188], [2.595, 2.684, 7.464], [5.491, 1.182, 6.301], [9.895, 10.531, 12.813], [1.884, 5.744, 11.532], [6.816, 0.398, 12.724], [6.118, 9.878, 10.38], [7.615, 5.301, 8.706], [2.109, 6.927, 8.444], [10.08, 1.79, 8.3], [6.289, 6.707, 10.446], [6.416, 6.373, 8.914], [4.412, 10.348, 8.263], [3.906, 3.559, 7.783], [4.159, 0.345, 6.727], [0.325, 7.424, 12.84], [6.495, 8.198, 12.502], [9.396, 4.462, 7.024], [3.296, 1.465, 12.946], [4.109, 0.958, 10.564], [6.806, 7.455, 6.418], [1.114, 6.364, 7.312], [6.284, 1.548, 8.798], [2.072, 2.208, 8.9], [2.573, 7.153, 5.282], [4.028, 4.717, 8.904], [5.128, 5.672, 8.251], [0.157, 3.541, 10.275], [10.289, 8.074, 9.502], [6.64, 1.864, 7.232], [7.368, 5.939, 6.162], [3.487, 4.221, 12.99], [0.327, 10.268, 11.508], [6.377, 4.414, 17.058], [0.312, 6.307, 11.736], [9.496, 8.738, 6.49], [3.752, 9.564, 5.835], [1.523, 3.654, 6.791], [3.351, 0.28, 11.888], [0.568, 2.185, 9.501], [4.198, 4.398, 10.512], [0.493, 5.216, 5.095], [8.679, 2.658, 11.865], [6.892, 3.44, 6.955], [0.505, 1.109, 10.657], [9.544, 8.254, 8.051], [1.056, 6.641, 5.72], [6.782, 5.524, 12.743], [10.061, 6.685, 10.306], [10.003, 9.294, 10.506], [3.296, 7.754, 7.699], [2.926, 1.389, 6.574], [8.011, 1.134, 6.835], [0.614, 2.846, 12.906], [3.405, 5.239, 11.74], [10.473, 7.84, 5.538], [5.292, 7.533, 5.802], [9.605, 1.288, 6.806], [10.063, 10.273, 6.425], [5.259, 0.447, 9.501], [0.107, 3.94, 6.087], [7.954, 8.522, 5.948], [10.096, 2.412, 5.698], [5.985, 6.733, 12.014], [2.074, 6.311, 15.264], [8.604, 6.086, 18.111], [1.849, 4.528, 20.773], [8.569, 1.027, 22.155], [7.384, 2.503, 16.159], [4.568, 8.033, 20.579], [3.322, 1.029, 22.164], [5.983, 2.778, 21.054], [8.197, 5.475, 15.188], [1.548, 9.796, 16.911], [1.8, 2.637, 17.149], [9.82, 4.531, 20.569], [0.496, 2.706, 18.955], [9.819, 1.03, 20.572], [4.618, 2.782, 22.531], [0.341, 8.0, 16.876], [4.568, 1.033, 20.577], [0.736, 6.279, 21.054], [2.818, 8.351, 17.625], [8.525, 1.897, 14.678], [5.475, 9.819, 18.845], [9.817, 8.03, 20.57], [1.848, 8.031, 20.774], [5.727, 8.097, 16.92], [9.866, 2.782, 22.529], [7.426, 9.78, 22.578], [7.426, 6.275, 22.584], [7.02, 9.752, 17.364], [5.983, 9.779, 21.056], [6.431, 3.541, 14.522], [8.718, 3.028, 17.699], [2.176, 2.779, 22.59], [9.557, 7.986, 18.399], [9.603, 1.014, 18.4], [3.578, 3.117, 17.99], [2.177, 9.78, 22.589], [8.214, 8.21, 16.736], [3.321, 8.029, 22.166], [7.098, 1.029, 20.763], [4.568, 4.536, 20.579], [1.848, 1.029, 20.776], [0.836, 4.545, 17.096], [0.736, 2.779, 21.058], [5.87, 2.719, 19.03], [7.051, 6.432, 16.706], [5.917, 6.335, 18.924], [9.868, 9.775, 22.529], [8.572, 8.025, 22.156], [9.851, 4.529, 18.455], [7.425, 2.777, 22.578], [4.62, 1.245, 18.364], [4.517, 7.83, 18.435], [0.735, 9.778, 21.058], [1.79, 6.496, 17.092], [7.098, 4.529, 20.764], [2.882, 0.75, 17.561], [5.869, 1.106, 16.792], [1.932, 9.944, 11.798], [7.095, 8.027, 20.771], [3.321, 4.529, 22.165], [9.867, 6.276, 22.526], [8.571, 4.526, 22.154], [0.505, 6.356, 18.958], [5.819, 6.135, 15.076], [4.618, 6.28, 22.541], [0.367, 9.813, 18.824], [2.175, 6.28, 22.585], [4.996, 4.495, 18.45], [1.503, 9.758, 15.05], [8.307, 0.692, 16.883], [4.62, 9.782, 22.535], [5.981, 6.277, 21.062], [9.994, 8.671, 14.434], [2.329, 2.887, 13.471], [5.449, 2.666, 12.574], [10.479, 5.414, 14.527], [3.629, 5.955, 17.877], [2.39, 8.098, 13.663], [8.439, 1.241, 12.978], [0.422, 1.123, 16.88], [4.437, 9.683, 12.414], [3.883, 5.007, 15.077], [2.216, 2.872, 15.285], [0.299, 1.186, 14.604], [4.36, 6.52, 12.145], [8.308, 9.68, 18.872]]}, "run_times": ["melt and quench of 2 cells with the learned potential PET-MAD, 64 runs (158 atoms): 2,685 to 6,241 s each on 4 vCPUs (AMD EPYC, Intel Xeon).", "r²SCAN relaxation, 125 runs (158 atoms): 138 to 780 s each on 16 vCPUs (AMD EPYC, Intel Xeon).", "HSE06 single point, 4 runs (158 atoms): 514 to 1,085 s each on 16 vCPUs (AMD EPYC, Intel Xeon)."]}